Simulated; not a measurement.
{"formula": "CrPd6Bi", "space_group": "P4/mmm", "property": "electric field gradients and quadrupole couplings", "method": {"name": "r²SCAN", "program": "our DFT code", "known_error": "In our tests on 74 crystals, none a known magnet or with a U, 83 quadrupole couplings lay typically 10% from the measured ones, but small ones can be far off, and in four salts with nearly degenerate d orbitals Fe's Mössbauer splittings were mostly 1.6 to 3 times too large."}, "notes": ["The gradients are for atoms at rest. Vzz is the tensor's principal value of largest size. A coupling is the size of eQVzz/h, for the isotope's tabulated quadrupole moment Q (Stone, IAEA, INDC(NDS)-0833, 2021, and for Bi arXiv:2503.19488). A site's number counts its element's sites in the structure's order. The gradients are calculated with harder PAW data than usual, which can change the gradients at elements other than Bi by about a tenth.", "Spin–orbit coupling is left out, which can move the gradients at and beside Bi. In our tests it moved some heavy elements' by next to nothing, and Bi's in Bi₂Se₃ by over half.", "The gradients are those of the magnetic state, whose order, uneven filling of the orbitals or slight distortion can give a site a gradient or an asymmetry that the structure's symmetry forbids. Where it makes a site's atoms differ, the largest is given. An NQR line leaves out the hyperfine field of that order, which would split it.", "The remaining notes are on the crystal's structure and ground state.", "r²SCAN puts the magnetic metals Cr, Fe and Co too low in energy beside many of their compounds, so one that has been made can seem unstable, most of all where that element is among its competing phases.", "r²SCAN can give a metal moments that are too large, or that the real one lacks, and can choose the wrong order."], "caution": "Some of these results are doubtful; see the notes after them.", "values": {"sites": {"Cr": {"Vzz_1e21_V_per_m2": -0.47, "asymmetry": 0.0, "isotope": "53Cr", "quadrupole_coupling_size_MHz": 1.71, "highest_NQR_line_MHz": 0.853}, "Pd1": {"Vzz_1e21_V_per_m2": -3.88, "asymmetry": 0.0, "isotope": "105Pd", "quadrupole_coupling_size_MHz": 61.9, "highest_NQR_line_MHz": 18.6}, "Pd2": {"Vzz_1e21_V_per_m2": -8.99, "asymmetry": 0.0, "isotope": "105Pd", "quadrupole_coupling_size_MHz": 144, "highest_NQR_line_MHz": 43.1}, "Pd3": {"Vzz_1e21_V_per_m2": -6.82, "asymmetry": 0.02, "isotope": "105Pd", "quadrupole_coupling_size_MHz": 109, "highest_NQR_line_MHz": 32.7}, "Bi": {"Vzz_1e21_V_per_m2": 2.62, "asymmetry": 0.0, "Vzz_axis": "along c", "isotope": "209Bi", "quadrupole_coupling_size_MHz": 26.8, "highest_NQR_line_MHz": 4.46}}}, "structure": {"cell": {"a": 4.011, "c": 7.94}, "sites": [["Cr", "1a", 0, 0, 0], ["Pd", "1c", 0.5, 0.5, 0], ["Pd", "1d", 0.5, 0.5, 0.5], ["Pd", "4i", 0, 0.5, 0.2377], ["Bi", "1b", 0, 0, 0.5]], "relaxed_in": "r²SCAN", "starting_structure": "a calculated one from the Alexandria database"}, "ground_state": {"method": "r²SCAN", "program": "our DFT code", "energy_above_hull_meV_per_atom": 13, "magnetic_order": "antiferromagnetic"}, "notes_on_the_results": {"notes": ["By Löwdin's projections, Bi's p orbital along the axis of Vzz holds 1.01 electrons, and the two across it 1.00 each on average. These counts move charge from anions to cations, so they compare only between sites with like neighbours, and to about 0.03 electron. In our tests an imbalance of under 0.2 electron followed the gradient poorly.", "The gradient at Pd1, Pd2 and Pd3 is what is left of large parts that cancel. In our repeats of gradients over 0.3 × 10²¹ V/m² that passed our other checks, our DFT code's and VASP's sizes differed by over a quarter at 3 of 36 sites of Pd and 12 of 55 of Pt.", "At Cr, Pd1, Pd2 and Pd3, a coarser mesh of k-points may change the gradient by up to a quarter, or by 0.04 × 10²¹ V/m² where it is small."]}, "run_times": {"this_property": ["Our DFT code, r²SCAN single point with electric field gradients, 2 runs (16 atoms, spin-polarised, 800 eV cutoff): 59 s (720 k-points) and 59 s (360 k-points) on 16 vCPUs (AMD EPYC).", "Our DFT code, r²SCAN single point (16 atoms, 360 k-points, spin-polarised): 58 s on 16 vCPUs (AMD EPYC).", "Together these used 47 vCPU-minutes."]}}